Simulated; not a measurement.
{"formula": "AgV2S4", "space_group": "P3m1", "property": "altermagnetism and spin splitting", "method": {"name": "r²SCAN+rVV10", "program": "dft", "known_error": "Its classing of a given order agreed with a second analysis for all 137 antiferromagnets in our tests, so it is as sure as the calculated order and structure."}, "notes": ["The remaining notes are on the crystal's structure and ground state.", "Without a U, r²SCAN+rVV10 can turn an insulating sulfide or selenide with moments into a metal, as r²SCAN did GaV₄S₈ in our tests, though most such metals had no gap in HSE06 either.", "r²SCAN+rVV10 can give a metal moments that are too large, or that the real one lacks, and can choose the wrong order."], "caution": "The crystal's structure or ground state is in some doubt; see the notes after the results.", "structure": {"cell": {"a": 3.227, "c": 13.176}, "sites": [["Ag", "1a", 0, 0, 0], ["V", "1a", 0, 0, 0.2622], ["V", "1b", "1/3", "2/3", 0.7069], ["S", "1a", 0, 0, 0.5989], ["S", "1a", 0, 0, 0.8168], ["S", "1b", "1/3", "2/3", 0.15], ["S", "1b", "1/3", "2/3", 0.3702]], "relaxed_in": "r²SCAN+rVV10", "starting_structure": "a calculated one, made by putting other elements into a structure from the Materials Project or the Crystallography Open Database and relaxing it with the learned potential PET-OMat"}, "values": {"is_altermagnet": false, "largest_spin_moment_within_a_sphere_μB": 0.76}, "ground_state": {"method": "r²SCAN+rVV10", "program": "dft", "energy_above_hull_meV_per_atom": 36, "magnetic_order": "antiferromagnetic"}, "notes_on_the_results": {"notes": ["In the calculated order, spins are opposed in 2/3 of the V1–V1 pairs at 3.23 Å and in 2/3 of the V2–V2 pairs at 3.23 Å. An element's sites are numbered as they come in the structure. The real crystal's pattern can be another.", "It isn't an altermagnet, since a translation takes one spin's atoms to the other's, which makes the two spins' bands the same at every k-point. None of the orders that were searched is one.", "The remaining notes are on the crystal's structure and ground state.", "In its magnetic order, a distortion strains the crystal by up to 0.6% and shifts atoms by up to 0.05 Å, which is averaged out in the structure that is given."]}}